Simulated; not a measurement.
{"formula": "BaGdAgS3", "space_group": "Cmcm", "property": "lattice thermal conductivity", "of": {"temperature_K": 600}, "method": {"name": "the phonons' Boltzmann equation with three-phonon, four-phonon and isotope scattering but none by spins, and wave-like tunnelling between branches, on forces from r²SCAN+rVV10", "program": "The DFT code, phono3py 4.13 and FourPhonon 1.3, with our own scripts for the force constants", "known_error": "In our test of r²SCAN near 300 K on 7 crystals with such strongly damped phonons, it was typically a factor of 1.4 from the measured value, and mostly too low. None of those was a metal or a magnet, or held hydrogen."}, "notes": ["The crystal is taken as perfectly ordered, and any mixing of its elements on one kind of site, as in a solid solution, would usually lower the conductivity, and greatly if their masses differ widely.", "The conductivity is a mean over directions, for the perfect lattice as it is at 0 K, whether or not that survives to this temperature.", "The force constants were fitted to the forces in 58 randomly displaced supercells, with Born charges found by perturbation theory with PBEsol, on the crystal as relaxed in that.", "The strongest bonds set the cubic forces' share, which says little of a loosely held atom.", "The carriers' medians are weighted by the heat that each mode carries, and that of the free path needn't be the product of the other two. These medians follow whichever modes still carry the heat, so more scattering can raise them.", "Branches are counted from the lowest at each wavevector.", "The phonons' mesh has 750 wavevectors, and a listed mode's share of the heat is that of all its equivalent wavevectors together. The modes nearest Γ also stand for the longer waves that the mesh misses, so their shares, and those of the lowest frequencies, depend on the mesh. The four-phonon rates are sampled at random, so the lifetime and share of a mode that is scattered mostly that way can be far off.", "Tunnelling between branches is in the conductivity, and is left out of the shares of the heat and of the medians.", "An element's sites are numbered in the order in which the structure lists them.", "The heat capacity and the diffusivity too are the vibrations' alone.", "Wavevectors q are in the reciprocal axes of the conventional cell. After ≡ comes the shortest equivalent one.", "The remaining notes are on the crystal's structure and ground state.", "The gap in r²SCAN+rVV10 is typically 20 to 30% too narrow, by our tests.", "r²SCAN+rVV10 can choose the wrong magnetic order, or give one to a crystal that really has none."], "caution": "Some of these results are doubtful; see the notes after them.", "values": {"conductivity_W_per_m_K": 1.0, "conductivity_by_axis_W_per_m_K": {"a": 1.5, "b": 0.76, "c": 0.88}, "isotopically_pure_conductivity_W_per_m_K": 1.0, "conductivity_in_100_nm_grains_W_per_m_K": 0.88, "conductivity_by_axis_within_one_100_nm_grain_W_per_m_K": {"a": 1.2, "b": 0.61, "c": 0.79}, "frequency_below_which_heat_is_carried_in_100_nm_grains_cm-1": {"50%": 51, "90%": 117}, "percent_of_heat_by_the_lowest_three_branches_in_100_nm_grains": 52, "lattice_thermal_diffusivity_mm2_per_s": 0.62, "isochoric_heat_capacity_MJ_per_m3_K": 1.68, "heat_carriers": {"median_free_path_nm": 8.7, "median_speed_km_per_s": 1.9, "median_lifetime_ps": 4.9, "percent_of_heat_capacity_that_carries_half_the_heat": 1.2}, "frequency_below_which_heat_is_carried_cm-1": {"50%": 44, "90%": 113}, "percent_of_heat_by_frequency_cm-1": {"0 to 20": 15, "20 to 40": 33, "40 to 60": 19, "60 to 80": 13, "80 to 100": 7, "100 to 120": 7, "120 to 140": 3, "over 140": 4}, "percent_of_heat_by_branch": {"1": 14, "2": 19, "3": 27, "4": 7, "5": 5, "6": 3, "7 to 36": 25}, "modes_that_carry_the_most_heat": [{"branch": 3, "at": "q = (1/15, 0, 0)", "equivalent_wavevectors": 2, "frequency_cm-1": 24, "speed_km_per_s": 4.4, "lifetime_ps": 34, "percent_of_heat": 4.8}, {"branch": 3, "at": "q = (0, 1/5, 0)", "equivalent_wavevectors": 2, "frequency_cm-1": 19, "speed_km_per_s": 3.8, "lifetime_ps": 41, "percent_of_heat": 3.8}, {"branch": 2, "at": "q = (1/15, 1/5, 0)", "equivalent_wavevectors": 4, "frequency_cm-1": 16, "speed_km_per_s": 2.2, "lifetime_ps": 55, "percent_of_heat": 3.3}, {"branch": 3, "at": "q = (1/15, 0, 1/5)", "equivalent_wavevectors": 4, "frequency_cm-1": 34, "speed_km_per_s": 3.8, "lifetime_ps": 12, "percent_of_heat": 2.5}, {"branch": 3, "at": "q = (1/15, 1/5, 1/5)", "equivalent_wavevectors": 8, "frequency_cm-1": 38, "speed_km_per_s": 3.6, "lifetime_ps": 6.3, "percent_of_heat": 2.0}, {"branch": 3, "at": "q = (0, 0, 1/5)", "equivalent_wavevectors": 2, "frequency_cm-1": 28, "speed_km_per_s": 4.0, "lifetime_ps": 11, "percent_of_heat": 1.6}, {"branch": 3, "at": "q = (1/15, 1/5, 0)", "equivalent_wavevectors": 4, "frequency_cm-1": 32, "speed_km_per_s": 4.2, "lifetime_ps": 6.4, "percent_of_heat": 1.4}, {"branch": 1, "at": "q = (1/15, 0, 0)", "equivalent_wavevectors": 2, "frequency_cm-1": 12, "speed_km_per_s": 2.3, "lifetime_ps": 33, "percent_of_heat": 1.3}], "heat_capacity_weighted_anharmonic_linewidth_percent_of_frequency": 5.2, "cubic_forces_at_classical_thermal_displacements_percent_of_harmonic": 28, "four_phonon_percent_of_heat_carrying_phonons_scattering": 20, "tunnelling_percent_of_conductivity": 15}, "structure": {"cell": {"a": 4.133, "b": 13.639, "c": 10.349}, "sites": [["Ag", "4c", 0, 0.4687, 0.25], ["Ba", "4c", 0, 0.7466, 0.25], ["Gd", "4a", 0, 0, 0], ["S", "4c", 0, 0.0769, 0.25], ["S", "8f", 0, 0.3646, 0.0515]], "relaxed_in": "r²SCAN+rVV10", "starting_structure": "a calculated one from the Alexandria database"}, "ground_state": {"method": "r²SCAN+rVV10", "program": "dft", "energy_above_hull_meV_per_atom": 0, "magnetic_order": "antiferromagnetic"}, "notes_on_the_results": {"notes": ["The forces are those of the antiferromagnetic state that was calculated, at 0 K. Its spins then have less symmetry than the crystal, so the fit averages the force constants over their domains, and misses the harmonic forces by 0.4%. Heat that the spins carry is left out, and so is their scattering of phonons. That scattering would lower the lattice's part, above all where the spins are disordered. In our test at 300 K, MnF₂, MnO and MnTe, and NiO and Fe₂O₃ with a U, came out at 0.7 to 1.4 times their measured conductivities, but Cr₂O₃ at 3.4 times.", "The conductivity would be 25% higher without four-phonon scattering, and 1% lower in the relaxation-time approximation.", "Our own correction for the longest sound waves, which phono3py's mesh samples poorly, gives 10% of the conductivity.", "The grains' walls are taken to scatter every phonon. The conductivity in grains includes 0.16 W/(m K) of tunnelling, which was calculated again with the walls' scattering added to the modes' widths. The values by axis within one grain include tunnelling.", "Tunnelling isn't calculated again for the mean values without four-phonon scattering and with one isotope of each element, but is held at 0.16 W/(m K).", "By the fitted force constants, the lowest optical mode at Γ is 54 cm⁻¹, with 49% of its kinetic energy on Ba and 32% on Gd; and the lowest mode of the waves that double the cell, at the zone-boundary point q = (1, 0, 0) ≡ (0, 1, 0), is 28 cm⁻¹, moving the atoms mostly along c, with 38% of its kinetic energy on Gd, 25% on Ba, 19% on Ag and 18% on S (14% on S2). Under 40 cm⁻¹ the fit can be off by tens of cm⁻¹, and can hide a weak instability. A mode can be low because its atoms are heavy, so these shares needn't show which atom is held most loosely.", "At 600 K its phonons are strongly damped. Heat then also shifts their frequencies, which is left out, and can change the value by a third or more.", "A separate calculation of its harmonic spectrum, by frozen waves, found no imaginary mode at its own wavevectors.", "The remaining notes are on the crystal's structure and ground state.", "Learned potentials relaxed some other structures of this formula and put them higher, and DFT didn't calculate them, so one may still be lower."]}, "run_times": {"this_property": ["Drawing of randomly displaced supercells: 2 s on 4 vCPUs (AMD EPYC).", "r²SCAN+rVV10 single point, 62 runs (spin-polarised): from 33 s (120 atoms, 2 k-points) to 4.1 min (120 atoms, 9 k-points) on 16 vCPUs, summing to 1.8 h.", "PBEsol single point (24 atoms, 20 k-points, spin-polarised): 43 s on 4 vCPUs (Intel Xeon).", "PBEsol single point (24 atoms, 72 k-points, spin-polarised): 34 s on 16 vCPUs (Intel Xeon).", "PBEsol relaxation (24 atoms, 20 k-points, spin-polarised, 5 steps): 23 s on 16 vCPUs (Intel Xeon).", "PBEsol single point with band energies, 2 runs (24 atoms, 72 k-points, spin-polarised): 60 s (bands at 35 k-points) and 71 s (bands at 69 k-points) on 16 vCPUs (Intel Xeon).", "PBEsol DFPT permittivity and Born charges with their ground state (24 atoms, 36 k-points, further k-points of its own for the field's response, spin-polarised): 3.9 min on 16 vCPUs (Intel Xeon).", "phono3py and FourPhonon, phonon Boltzmann transport with three-phonon scattering and randomly sampled four-phonon processes, after a fit of force constants to given forces (12 atoms, 750 three-phonon q-points): 3.1 min on 16 vCPUs (Intel Xeon).", "Together these used 31 vCPU-hours."]}}